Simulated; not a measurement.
{"property": "capture of carriers at a defect's level", "host": "β-Ga₂O₃", "formula": "Ga2O3", "space_group": "C2/m", "defect": "In on a site of Ga next to Li on a site of Ga", "symbol": "In_Ga–Li_Ga", "level": "(0/-1)", "lies_on": "site 1 of Ga's 2 kinds (4 O at a mean 1.84 Å in the crystal) and site 2 of Ga's 2 kinds (6 O at a mean 2.00 Å in the crystal)", "series": ["Capture at the levels of In_Ga–Li_Ga in β-Ga₂O₃", "Capture at the (0/-1) level of In_Ga in β-Ga₂O₃, alone and with a neighbouring defect", "Capture at the (0/-1) level of Li_Ga in β-Ga₂O₃, alone and with a neighbouring defect"], "method": "Every value is calculated by DFT, and not measured, in our plane-wave PAW DFT code. Each is under its method's name: the screened hybrid HSE06; DD-r²SCAN, which is r²SCAN with a share of 1/ε∞ = 0.265 of unscreened exact exchange; the middle-range hybrid HISS; or plain r²SCAN, whose gap is too narrow. The cell has 170 sites, on r²SCAN's lattice, with one mean-value k-point and smooth cutoffs centred on 510 eV (HSE06 and HISS) and 540 eV (DD-r²SCAN and r²SCAN). Each charge's start came from a search of many sites, shapes and spins in r²SCAN and HSE06, on an earlier build. HSE06 relaxed those starts. To find two states that a downhill path joins, one charge's structure is then given the other charge and relaxed. Each method relaxed both states at those spins, and followed each along the line through the minima, with closed shells kept unpolarised. Lower electronic states were searched for at both minima's structures, and not at the other points. The points take a looser SCF tolerance than the default, which moved a test's energy by under 0.2 meV. Where the carrier leaves its orbital on the defect, the difference of the two curves is extended as a straight line. Levels have Kumagai and Oba's correction (Phys. Rev. B 89, 195205), and count from that method's own band edges. The ions beyond the cell are added, as a second vibration that a point charge displaces, to the relaxation energies, Huang–Rhys factors, light, barriers and cross-sections. Cross-sections follow Alkauskas, Yan and Van de Walle (Phys. Rev. B 90, 075202), on each method's anharmonic curves. All take HSE06's electron–phonon coupling with the bands within 26 meV of the edge, uncorrected for the cell's charge, and a point charge's Sommerfeld factor at HSE06's harmonic mean mass. That analysis is by our own code. There is no spin–orbit coupling, dispersion term, vibrational entropy or narrowing of the gap by vibrations.", "lab_check": {"result": "This kind missed most of the marks that were set before it was compared with measurements. Only its levels passed. The figures are HSE06's, mostly for Si, Ge and GaN, and no gate oxide or silicon nitride was checked.", "levels": "Passed in HSE06 and DD-r²SCAN, and missed in the other two. 55 of 57 were found, and missed by 0.13 eV on average (10% of the gap), and by up to 0.67. DD-r²SCAN's missed by 0.13, HISS's by 0.18 and r²SCAN's by 0.28. Differences within a host missed by 0.14 eV, which is 90% of their mean size, though those over 0.2 eV had the right sign in 93% of pairs. The only three in oxides (Ga₂O₃ and ZnO) were all about 0.4 eV too shallow (34 to 71% of their depth). HSE06's gaps of GaN and AlN are 8% too narrow, and the other hybrids' 5 to 16% too wide. Oxides' gaps may be further off.", "relaxation_energies": "Missed. 20 were too large by 0.17 eV on average (53% of the measured mean), as an offset and not a factor, and the other hybrids' were larger still. In GaN about 0.07 eV of that comes from how the measured ones are defined. Changes within a host were good to 28%, and those over 0.1 eV had the right sign in 96% of pairs. Ten phonon energies were 37% too low, largely as they leave out the ions beyond the cell.", "light": "Missed. All 16 energies were too low, by 0.45 eV on average (17%; DD-r²SCAN's missed by 12% and HISS's by 11%) and by up to 1.3 in ZnO, though changes over 0.2 eV within a host all had the right sign. Ten widths in GaN were within 11% on average, but their order was unreliable.", "cross_sections": "Missed badly. 30 of 44 got a value. The 16 that release under three times their relaxation energy were off by a median factor of 10, and by up to 10⁵. The other 14 were off by a median factor of about 6,000, and by up to 10¹⁰ or more, nearly all too low, as were all 7 at attractive centres.", "barriers": "Missed. The cross-sections' own had a value for only 11, which missed by 0.02 eV on average, or as much as their size. Of the 16 classical barriers on the curves, 8 were under 0.1 eV, and the rest were 0.12 to 2.3 eV. So a high barrier or a small cross-section here doesn't show that the real capture is slow."}, "known_error": "A random sample, of 69 levels of 25 defects, was repeated in HSE06 in a cell about twice as large, at one k-point. In gaps over 2 eV the levels moved by 0.3% of the gap on average, the relaxation energies by 1.5% of their mean and the barriers by 5% of theirs. In narrower gaps those were 1.3%, 7% and 27%, the last mostly in a few cases. Cross-sections typically moved under twofold, but at worst by over 10⁵ (in Ge). By the later, fuller set of those repeats, about one in nine distances between the minima, and one in seven Huang–Rhys factors, moved by 10% or more. Searching 26 crossings in all coordinates changed their barriers by about 20% of their mean, and lowered 5 by over 0.1 eV. In a small cell, VASP's HSE06 repeated 172 sums of the two relaxation energies to 0.3% of their mean in the wider gaps, and to 0.5% in the narrower. In one more it ended in another electronic state, and was 55% higher. A barrier that rests on an extended curve is rough. Searching 61 defects again, with three times the random moves, found a lower state at 7 of their 183 stable charges (4%).", "definitions": "Q is the mass-weighted distance along the straight line from the higher charge's minimum (x = 0) to the lower's (x = 1). A charge's relaxation energy is its energy at the other's structure above its own minimum. Its phonon energy is from the cell's curvature along Q about that minimum, and its Huang–Rhys factor counts the phonons in its relaxation. A barrier on the curves is the least classical energy at which the two states meet, with the carrier at its band's edge. Tunnelling or a crossing off the line can make a real activation energy far lower, and a repulsive centre's field adds to it. Marcus's is (released − λ)²/4λ, for the mean relaxation energy λ, where the two are within twofold. A capture is inverted if it releases more than the final charge's relaxation energy. Light's energies are vertical ones, between the level and that band's edge. They're given where they lie in the gap and both charges keep the carrier on the defect, and don't show that it glows. A width is at half height, for a Gaussian. It takes one vibration along the line for all those in the cell, and so is narrower than they would give wherever soft and stiff ones both take part. A cross-section is for direct capture by many phonons alone, into one final structure, and is the coefficient over √(3kT/m), with the density-of-states mass. It leaves out capture through excited or hydrogen-like states, other vibrations, Auger capture and light, so a real one can be far larger. The carrier is taken to be in its band, though many oxides trap holes by themselves. A host's atom between the sites, with an empty site beside it, has sometimes just swung aside by about 1 Å, with its bonds whole. A small v is a vacancy.", "notes_with_values_in_HSE06_unless_they_name_another_method": ["In this host HSE06 traps a hole with no defect, about 0.24 eV from its band's edge. So a defect binds one only by as much as its level is deeper than that.", "Some of these results are doubtful; see the notes after them."], "band_gap_eV": {"HSE06": 4.21, "DD-r²SCAN": 5.54, "HISS": 5.39, "r²SCAN": 3.02}, "level_above_valence_band_eV": {"HSE06": 1.37, "DD-r²SCAN": 1.74, "HISS": 1.84, "r²SCAN": 0.25}, "distance_between_the_minima_u½Å": {"HSE06": 5.72, "DD-r²SCAN": 5.9, "HISS": 6.01, "r²SCAN": 5.18}, "longest_move_of_an_atom_Å": {"HSE06": 0.88, "DD-r²SCAN": 0.91, "HISS": 0.94, "r²SCAN": 0.81}, "part_of_each_relaxation_energy_from_ions_beyond_the_cell_eV": 0.3, "states": [{"charge": 0, "net_spin_μB": 0, "structure_in_HSE06": "One In lies on a 6-fold site of Ga, with 6 O at 2.04 to 2.47 Å. One Li lies 0.44 Å from a 4-fold site of Ga, with 4 O at 1.78 to 1.96 Å. Those two atoms are 3.39 Å apart. Of the host's other atoms, these have drawn together: O–O from 2.95 to 1.48 Å. Of the host's other atoms, these have drawn apart: Ga–O from 1.94 to 2.74 Å.", "relaxation_energy_eV": {"HSE06": 2.23, "DD-r²SCAN": 2.64, "HISS": 3.15, "r²SCAN": 0.69}, "phonon_energy_meV": {"HSE06": 80, "DD-r²SCAN": 82, "HISS": 88, "r²SCAN": 73}, "Huang_Rhys_factor": {"HSE06": 28.0, "DD-r²SCAN": 32.0, "HISS": 36.0, "r²SCAN": 9.0}}, {"charge": -1, "net_spin_μB": 1, "structure_in_HSE06": "One In lies on a 6-fold site of Ga, with 6 O at 2.06 to 2.21 Å. One Li lies on a 4-fold site of Ga, with 4 O at 1.83 to 2.00 Å. Those two atoms are 3.50 Å apart.", "relaxation_is_a_rough_one_from_an_extended_curve_in": "HSE06, DD-r²SCAN, HISS and r²SCAN", "relaxation_energy_eV": {"HSE06": 4.51, "DD-r²SCAN": 5.05, "HISS": 5.29, "r²SCAN": 4.17}, "phonon_energy_meV": {"HSE06": 43, "DD-r²SCAN": 46, "HISS": 47, "r²SCAN": 38}, "Huang_Rhys_factor": {"HSE06": 100.0, "DD-r²SCAN": 110.0, "HISS": 110.0, "r²SCAN": 110.0}}], "electron_capture": {"reaction": "In_Ga–Li_Ga(0) + e⁻ → In_Ga–Li_Ga(-1)", "centre": "neutral", "energy_released_eV": {"HSE06": 2.84, "DD-r²SCAN": 3.8, "HISS": 3.55, "r²SCAN": 2.77}, "barrier_rests_on_an_extended_curve_in": "DD-r²SCAN", "Marcus's_barrier_eV": {"DD-r²SCAN": 0.0, "HISS": 0.03}, "no_cross_section": "No usable electron–phonon coupling was obtained."}, "hole_capture": {"reaction": "In_Ga–Li_Ga(-1) + h⁺ → In_Ga–Li_Ga(0)", "centre": "attractive", "energy_released_eV": {"HSE06": 1.37, "DD-r²SCAN": 1.74, "HISS": 1.84, "r²SCAN": 0.25}, "barrier_rests_on_an_extended_curve_in": "r²SCAN", "barrier_on_the_curves_eV": {"r²SCAN": "0.3 to 0.5, by where the extension begins"}, "Marcus's_barrier_eV": {"DD-r²SCAN": 0.29, "HISS": 0.34}, "no_cross_section": "No usable electron–phonon coupling was obtained."}, "agreement_between_methods": {"the_level_lies": {"in the gap's lower half": "HSE06, DD-r²SCAN, HISS and r²SCAN"}, "the_lower_barrier_on_the_curves_is": {"the electron's": "HSE06, DD-r²SCAN and HISS"}, "the_electron's_capture_is": {"not inverted": "HSE06, DD-r²SCAN, HISS and r²SCAN"}, "the_hole's_capture_is": {"not inverted": "HSE06, DD-r²SCAN, HISS and r²SCAN"}, "range_of_λ_among_the_hybrids_as_percent_of_its_mean": 22}, "atoms_in_HSE06": {"orbital_that_takes_the_carrier": "By Löwdin's projections at x = 0.5 and one k-point, which can make like atoms differ, it has 44% on O4 (mostly p) and 36% on O3 (mostly p), and 1% on the half of the atoms that is furthest from the defect.", "bonds_and_near_distances_that_change_most_Å_from_0_to_-1": ["O4–O3 1.476 → 2.775", "Ga2–O3 2.735 → 1.843", "O4–In1 2.468 → 2.168", "Ga2–O11 1.907 → 2.034", "Ga1–O3 1.893 → 1.784", "Ga2–O10 2.006 → 2.099"], "columns": "atom | place at x = 0, in Å from the defect's middle | move to x = 1, in Å | moments at x = 0 and 1, in μB | Bader charges likewise", "nearest_atoms": ["In1 | -0.01 0.62 1.58 | 0.02 0.04 0.07 | 0.00 0.01 | 2.00 2.01", "Li1 | 0.01 -0.62 -1.58 | -0.14 -0.26 0.09 | 0.00 0.01 | 0.88 0.89", "O1 | 1.39 -0.86 -2.69 | -0.04 -0.01 0.04 | 0.00 0.00 | -1.38 -1.37", "O2 | -1.13 0.74 -1.48 | 0.01 -0.07 0.02 | 0.00 0.01 | -1.38 -1.37", "O3 | -0.63 -2.12 -0.85 | -0.50 -0.28 -0.66 | 0.00 0.04 | -0.74 -1.34", "O4 | 0.13 -1.42 0.20 | 0.23 0.32 0.23 | 0.00 0.84 | -0.75 -0.77", "O5 | -2.04 0.63 1.32 | 0.01 0.01 0.01 | 0.00 0.00 | -1.32 -1.33", "O6 | 0.43 2.30 0.45 | 0.00 0.02 0.01 | 0.00 0.00 | -1.32 -1.33", "O7 | 1.97 0.57 2.35 | 0.04 0.04 0.06 | 0.00 0.01 | -1.33 -1.34", "O8 | -0.13 -0.97 3.08 | 0.01 0.00 0.07 | 0.00 0.00 | -1.33 -1.35", "O9 | -0.12 2.23 3.13 | 0.01 0.03 0.02 | 0.00 0.00 | -1.35 -1.35", "Ga1 | 0.10 -3.84 -1.10 | -0.22 0.01 -0.12 | 0.00 0.00 | 1.98 1.97", "O10 | -2.81 -0.92 -3.22 | -0.01 0.06 -0.05 | 0.00 0.00 | -1.34 -1.35", "Ga2 | -3.16 -2.35 -1.86 | 0.22 -0.04 0.03 | 0.00 0.00 | 2.01 2.04", "O11 | -4.94 -2.40 -2.54 | 0.09 -0.01 0.00 | 0.00 0.00 | -1.35 -1.35"]}, "curves_in_HSE06": {"columns": "x | Q in u½Å | the cell's energy in eV above its own minimum, of In_Ga–Li_Ga(0) | of In_Ga–Li_Ga(-1). Brackets mark a point that the curve leaves out, as one charge's electrons are changing their state there or before it, and a dash one that wasn't obtained.", "points": ["-0.26 | -1.48 | 2.671 | (6.147)", "-0.21 | -1.18 | 1.454 | (4.931)", "-0.15 | -0.84 | 0.629 | (4.107)", "-0.11 | -0.60 | 0.286 | (3.764)", "0.00 | 0.00 | 0.000 | (3.474)", "0.12 | 0.72 | 0.230 | 3.031", "0.25 | 1.43 | 0.695 | 2.095", "0.38 | 2.15 | 1.186 | 1.425", "0.50 | 2.86 | 1.588 | 0.956", "0.62 | 3.58 | 1.809 | 0.602", "0.75 | 4.29 | 1.878 | 0.313", "0.88 | 5.01 | 1.882 | 0.093", "1.00 | 5.72 | 1.934 | 0.000", "1.16 | 6.64 | 2.253 | 0.222", "1.26 | 7.19 | 2.685 | 0.634", "1.36 | 7.80 | (3.487) | 1.438", "1.47 | 8.39 | (4.669) | 2.639"]}, "host_crystal": {"primitive_cell_Å": ["0.0000 3.0398 0.0000", "-1.3888 0.0000 5.6410", "6.1283 -1.5199 0.0022"], "supercell_matrix": [[-2, -2, -1], [-4, 1, 0], [1, -1, -2]], "nearest_image_Å": 12.6, "means_over_directions_in_r²SCAN": {"optical_permittivity": 3.78, "static_permittivity": 11.0, "mean_longitudinal_optical_phonon_meV": 80}, "masses_of_one_band_and_valley_in_HSE06": {"electron": {"density_of_states": 0.27, "harmonic_mean": 0.27}, "hole": {"density_of_states": 3.7, "harmonic_mean": 3.6}}}, "notes_on_the_results": {"notes_with_values_in_HSE06_unless_they_name_another_method": ["In the search for starts In_Ga–Li_Ga(0) had another spin within 0.1 eV, so its spin is undecided.", "In r²SCAN the search's lowest In_Ga–Li_Ga(0) had a net spin of 2 μB, but that method's values here are at HSE06's spin.", "At the other charge's structure In_Ga–Li_Ga(0) has a lower electronic state than the one whose values are given: by 1.12 eV in HSE06 (net spin 2 μB), 1.75 eV in DD-r²SCAN (net spin 2 μB), 1.92 eV in HISS (net spin 2 μB) and 0.40 eV in r²SCAN (net spin 2 μB).", "In HSE06, DD-r²SCAN and HISS an atom moves by over 0.6 Å, so one straight vibration describes the change only roughly.", "In r²SCAN the relaxation energy of In_Ga–Li_Ga(0) is from a calculated point that the curves leave out, where the carrier has partly spread. The extended curve passes above it, at 0.86 eV, since the spreading lowers that point and the extension can overshoot.", "In r²SCAN a curve has a hump between the minima, so the straight line is a poor path, and its barriers, phonon energies and cross-sections may be far off."]}, "run_times": ["HSE06 relaxation and search for lower electronic states in our DFT code, 3 runs (170 atoms): 21 to 47 s each on one H100.", "HSE06 in our DFT code: both charges' relaxations, the points of both curves, and the searches for lower electronic states (170 atoms): 339 s on one H100.", "HSE06 relaxation of the perfect supercell, and band edges in the primitive cell, in our DFT code (170 atoms): 19 s on one H200.", "DD-r²SCAN in our DFT code: both charges' relaxations, the points of both curves, and the searches for lower electronic states (170 atoms): 509 s on one H100.", "DD-r²SCAN relaxation of the perfect supercell, and band edges in the primitive cell, in our DFT code (170 atoms): 17 s on one H200.", "HISS in our DFT code: both charges' relaxations, the points of both curves, and the searches for lower electronic states (170 atoms): 425 s on one H100.", "HISS relaxation of the perfect supercell, and band edges in the primitive cell, in our DFT code (170 atoms): 51 s on one H200.", "r²SCAN in our DFT code: both charges' relaxations, the points of both curves, and the searches for lower electronic states (170 atoms): 1,636 s on 32 vCPUs (AMD EPYC 9755).", "r²SCAN relaxation of the perfect supercell, and band edges in the primitive cell, in our DFT code (170 atoms): 20 s on 32 vCPUs (AMD EPYC)."]}